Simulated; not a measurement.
{"formula": "In2TeS5", "space_group": "P1", "property": "spin–orbit splittings at the band edges", "method": {"name": "r²SCAN with spin–orbit coupling", "program": "dft", "known_error": "In our tests on 11 semiconductors with no atom heavier than tellurium, r²SCAN's split-off energies were typically 5% under the measured ones (in Carrier and Wei, arXiv:cond-mat/0403409), while its gaps are usually too narrow, and its spin splittings have had only one test against measurement (Sakano et al., arXiv:1205.3005)."}, "notes": ["The bands, and so the gap, were made self-consistent with spin–orbit coupling, with no atom moved.", "Coordinates of k are in the reciprocal axes of the conventional cell.", "The remaining notes are on the crystal's structure and ground state.", "The gap in r²SCAN+rVV10 is typically 20 to 30% too narrow, by our tests."], "structure": {"cell": {"a": 6.708, "b": 6.809, "c": 6.78, "alpha": 112.81, "beta": 98.18, "gamma": 120.93}, "sites": [["In", "1a", 0, 0, 0], ["In", "1a", 0.2799, 0.6276, 0.8817], ["Te", "1a", 0.0025, 0.5732, 0.2922], ["S", "1a", 0.2342, 0.4301, 0.4095], ["S", "1a", 0.239, 0.9212, 0.7754], ["S", "1a", 0.3258, 0.9517, 0.2963], ["S", "1a", 0.6328, 0.6148, 0.9713], ["S", "1a", 0.8805, 0.2384, 0.8499]], "relaxed_in": "r²SCAN+rVV10", "starting_structure": "a calculated one from the Alexandria database"}, "values": {"r²SCAN_gap_without_the_coupling_eV": 2.02, "r²SCAN_gap_with_the_coupling_eV": 1.93, "valence_top_at": "near k = (0.13, −0.13, 0.19)", "conduction_bottom_at": "near k = (0.44, 0.04, 0.06)", "valence_spin_splitting_meV": 30, "conduction_spin_splitting_meV": 89, "conduction_spin_splitting_coefficient_α_eV_Å": 0.72}, "ground_state": {"method": "r²SCAN+rVV10", "program": "dft", "energy_above_hull_meV_per_atom": 114, "magnetic_order": "none"}, "notes_on_the_results": {"notes": ["Without the coupling, neither edge is a threefold level that lies clear of the other bands, so no split-off energy is given.", "Spins at the valence edge: the band's two branches lie 30 meV apart, with their spins roughly along [1 3 0]. The edge is a valley away from the k-points at which time reversal makes them meet, so it has no linear coefficient. Of such points the band comes nearest to the edge at the zone-boundary point k = (0, 0.5, −0.5), 38 meV lower, near which its branches part by 2αk, with α of 0.09 eV Å roughly along [2 −2 3] and next to nothing across it.", "Spins at the conduction edge: the band's two branches lie 89 meV apart. The edge lies 0.089 Å⁻¹ from the zone-boundary point k = (0.5, 0, 0), where time reversal makes them meet, and 21 meV lower than the band there. Near that point they part by 2αk, with a linear coefficient α of 0.72 eV Å roughly along [0 0 1], 0.07 roughly along [0 3 1], and next to nothing at right angles to both. The spins keep mostly to one axis, roughly along [1 −3 1]. Their component along it makes up 99% of their squared length, with each direction of k weighted by its splitting squared. By the same measure, Rashba's pattern makes up 35%."]}, "run_times": {"this_property": ["r²SCAN single point (8 atoms, 48 k-points): 9 s on 4 vCPUs (AMD EPYC).", "r²SCAN single point (8 atoms, 210 k-points): 10 s on 16 vCPUs (AMD EPYC).", "r²SCAN single point with band energies (8 atoms, 48 k-points, bands at 162 k-points): 10 s on 16 vCPUs (AMD EPYC).", "r²SCAN single point with band energies (8 atoms, 48 k-points, bands at 45 k-points): 15 s on 4 vCPUs (AMD EPYC).", "r²SCAN+SOC single point with band energies (8 atoms, 48 k-points, with a search for the band edges over many further k-points): 29 s on 16 vCPUs (AMD EPYC).", "Together these used 15 vCPU-minutes."]}}